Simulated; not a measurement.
{"formula": "CsGdCdSe3", "space_group": "Cmcm", "property": "relaxed structure and ground state", "method": {"name": "LDA", "program": "dft", "in_general": "The crystal is relaxed with density functional theory in a plane-wave PAW code, using LDA, the local density approximation, with spin. DFT starts from a learned potential's guess (PET-MAD or PET-OMat) where that lies near the starting structure, and from the starting structure too where the guess goes far. A few collinear magnetic orders are tried wherever a moment survives, and the relaxation keeps the starting symmetry unless such an order lowers it. All this is at 0 K, for perfectly ordered crystals, without zero-point energy, spin–orbit coupling, a Hubbard U or long-range dispersion forces.", "caveats": ["Its PAW files were made for PBE, and in tests two programs' LDA formation energies typically differed by 0.01 eV per atom, and by 0.02 in oxides."]}, "values": {"volume_Å3_per_atom": 29.39, "density_g_per_cm3": 6.02, "formation_energy_eV_per_atom": -1.384, "band_gap_eV": 1.43, "least_direct_gap_eV": 1.44, "magnetic_order": "antiferromagnetic", "net_spin_moment_μB_per_formula_unit": 0.0, "largest_atomic_spin_moment_μB": 6.86}, "structure": {"cell": {"a": 4.198, "b": 15.436, "c": 10.886}, "sites": [["Cs", "4c", 0, 0.2556, 0.25], ["Gd", "4a", 0, 0, 0], ["Cd", "4c", 0, 0.54, 0.25], ["Se", "4c", 0, 0.9368, 0.25], ["Se", "8f", 0, 0.377, 0.5462]], "relaxed_in": "LDA", "starting_structure": "a measured one from the Crystallography Open Database", "before_relaxation": {"space_group": "Cmcm", "cell": {"a": 4.278, "b": 15.832, "c": 11.155}, "sites": [["Cs", "4c", 0, 0.2577, 0.25], ["Gd", "4a", 0, 0, 0], ["Cd", "4c", 0, 0.5417, 0.25], ["Se", "4c", 0, 0.9404, 0.25], ["Se", "8f", 0, 0.3786, 0.5471]]}}, "measured": ["Measured at 153 K: a = 4.278 Å, b = 15.832 Å and c = 11.155 Å (Mitchell et al., Inorganic Chemistry, 2003; COD 4313792). The relaxed volume is 6.6% smaller. In the measured cell, the relaxed fractional coordinates put every atom within 0.06 Å of its measured place."], "notes_on_the_results": {"notes": ["Relaxed CsGdCdSe₃: space group Cmcm, 12 atoms in the primitive cell, 29.39 Å³ per atom, 6.02 g/cm³", "Neighbours: Cs has 8 Se (2 at 3.50, 4 at 3.68 and 2 at 3.73 Å). Gd has 6 Se (4 at 2.87 and 2 at 2.89 Å) and 4 Cd at 3.49 Å [GdSe₆ octahedron, angles 86 to 94°]. Cd has 4 Se (2 at 2.56 and 2 at 2.64 Å) and 4 Gd at 3.49 Å [CdSe₄ tetrahedron, angles 106 to 120°]. Se1 has 2 Cd at 2.64 Å, 2 Gd at 2.89 Å and 2 Cs at 3.50 Å. Se2 has 1 Cd at 2.56 Å, 2 Gd at 2.87 Å and 3 Cs (2 at 3.68 and 1 at 3.73 Å). The shortest Cs–Cd distance is 3.93 Å.", "Formation energy: −1.384 eV per atom, from bcc Cs (space group Im-3m), hcp Gd (space group P6_3/mmc, antiferromagnetic in LDA, unlike the real metal), hcp Cd (space group P6_3/mmc) and trigonal Se (space group P3_121).", "Magnetism: antiferromagnetic, with no net moment. Spins are opposed in all of the Gd–Gd pairs at 4.20 Å and in all at 5.44 Å. The spins form alternating (112) layers, 3.2 Å apart. The pairs that Se bridges at over 140° are Gd–Se–Gd at 5.44 Å (141°), all opposed. The moments within atomic spheres, whose radii are about 0.4 of each atom's shortest bond and so grow with it, are Gd ±6.86 μB.", "This is the lowest state found from nine collinear starts. On the structure relaxed from parallel spins, rougher runs with fewer k-points give the states these energies in meV per Gd, by the share of Gd–Gd pairs that are opposed: this order (all at 4.20 Å, all at 5.44 Å and half at 8.00 Å), −6.4; all at 4.20 Å, half at 5.44 Å and half at 8.00 Å, −5.9; all at 4.20 Å, none at 5.44 Å and half at 8.00 Å, −4.6; none at 4.20 Å, all at 5.44 Å and all at 8.00 Å, −1.9; parallel, 0. With the full k-points, and relaxed only where that promised a gain, this state lies 5.6 meV per Gd below parallel spins. This order promised next to none, so its structure is the one to which the parallel start relaxed. The list leaves out further states, from −1.7 up.", "Band gap (LDA): 1.43 eV, indirect. The least direct gap is 1.44 eV. That is in the zone of the magnetic cell, which is twice as large as the crystal's primitive cell and folds its bands."]}, "run_times": {"this_calculation": ["LDA single point, 14 runs (spin-polarised): from 8 s (12 atoms, 24 k-points, light settings) to 29 s (12 atoms, 144 k-points) on 4 vCPUs (AMD EPYC), summing to 3.6 min.", "LDA single point (24 atoms, 72 k-points, spin-polarised): 15 s on 16 vCPUs (AMD EPYC).", "LDA relaxation (12 atoms, 24 k-points, spin-polarised, 6 steps): 25 s on 4 vCPUs (AMD EPYC).", "LDA single point with band energies, 2 runs (24 atoms, 72 k-points, spin-polarised): 35 s (bands at 35 k-points) and 52 s (bands at 68 k-points) on 16 vCPUs (AMD EPYC).", "Together these used 43 vCPU-minutes."]}}